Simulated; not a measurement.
{"property": "capture of carriers at a defect's level", "host": "β-Si₃N₄", "formula": "Si3N4", "space_group": "P6_3/m", "defect": "an interstitial O", "symbol": "O_i", "level": "(-1/-2)", "series": ["Capture at the levels of O_i in β-Si₃N₄", "Capture at the (-1/-2) level of O_i in β-Si₃N₄, alone and with a neighbouring defect", "Capture at the (-1/-2) level of interstitials in β-Si₃N₄", "Capture at the (-1/-2) level of interstitial O, in several hosts"], "method": "Every value is calculated by DFT, and not measured, in our plane-wave PAW DFT code. Each is under its method's name: the screened hybrid HSE06; DD-r²SCAN, which is r²SCAN with a share of 1/ε∞ = 0.248 of unscreened exact exchange; the middle-range hybrid HISS; or plain r²SCAN, whose gap is too narrow. The cell has 168 sites, on r²SCAN's lattice, with one mean-value k-point and smooth cutoffs centred on 510 eV (HSE06 and HISS) and 540 eV (DD-r²SCAN and r²SCAN). Each charge's start came from a search of many sites, shapes and spins in r²SCAN and HSE06, on an earlier build. HSE06 relaxed those starts. To find two states that a downhill path joins, one charge's structure is then given the other charge and relaxed. Each method relaxed both states at those spins, and followed each along the line through the minima, with closed shells kept unpolarised. Lower electronic states were searched for at both minima's structures, and not at the other points. The points take a looser SCF tolerance than the default, which moved a test's energy by under 0.2 meV. Where the carrier leaves its orbital on the defect, the difference of the two curves is extended as a straight line. Levels have Kumagai and Oba's correction (Phys. Rev. B 89, 195205), and count from that method's own band edges. The ions beyond the cell are added, as a second vibration that a point charge displaces, to the relaxation energies, Huang–Rhys factors, light, barriers and cross-sections. Cross-sections follow Alkauskas, Yan and Van de Walle (Phys. Rev. B 90, 075202), on each method's anharmonic curves. All take HSE06's electron–phonon coupling with the bands within 26 meV of the edge, uncorrected for the cell's charge, and a point charge's Sommerfeld factor at HSE06's harmonic mean mass. That analysis is by our own code. There is no spin–orbit coupling, dispersion term, vibrational entropy or narrowing of the gap by vibrations.", "lab_check": {"result": "This kind missed most of the marks that were set before it was compared with measurements. Only its levels passed. The figures are HSE06's, mostly for Si, Ge and GaN, and no gate oxide or silicon nitride was checked.", "levels": "Passed in HSE06 and DD-r²SCAN, and missed in the other two. 55 of 57 were found, and missed by 0.13 eV on average (10% of the gap), and by up to 0.67. DD-r²SCAN's missed by 0.13, HISS's by 0.18 and r²SCAN's by 0.28. Differences within a host missed by 0.14 eV, which is 90% of their mean size, though those over 0.2 eV had the right sign in 93% of pairs. The only three in oxides (Ga₂O₃ and ZnO) were all about 0.4 eV too shallow (34 to 71% of their depth). HSE06's gaps of GaN and AlN are 8% too narrow, and the other hybrids' 5 to 16% too wide. Oxides' gaps may be further off.", "relaxation_energies": "Missed. 20 were too large by 0.17 eV on average (53% of the measured mean), as an offset and not a factor, and the other hybrids' were larger still. In GaN about 0.07 eV of that comes from how the measured ones are defined. Changes within a host were good to 28%, and those over 0.1 eV had the right sign in 96% of pairs. Ten phonon energies were 37% too low, largely as they leave out the ions beyond the cell.", "light": "Missed. All 16 energies were too low, by 0.45 eV on average (17%; DD-r²SCAN's missed by 12% and HISS's by 11%) and by up to 1.3 in ZnO, though changes over 0.2 eV within a host all had the right sign. Ten widths in GaN were within 11% on average, but their order was unreliable.", "cross_sections": "Missed badly. 30 of 44 got a value. The 16 that release under three times their relaxation energy were off by a median factor of 10, and by up to 10⁵. The other 14 were off by a median factor of about 6,000, and by up to 10¹⁰ or more, nearly all too low, as were all 7 at attractive centres.", "barriers": "Missed. The cross-sections' own had a value for only 11, which missed by 0.02 eV on average, or as much as their size. Of the 16 classical barriers on the curves, 8 were under 0.1 eV, and the rest were 0.12 to 2.3 eV. So a high barrier or a small cross-section here doesn't show that the real capture is slow."}, "known_error": "A random sample, of 69 levels of 25 defects, was repeated in HSE06 in a cell about twice as large, at one k-point. In gaps over 2 eV the levels moved by 0.3% of the gap on average, the relaxation energies by 1.5% of their mean and the barriers by 5% of theirs. In narrower gaps those were 1.3%, 7% and 27%, the last mostly in a few cases. Cross-sections typically moved under twofold, but at worst by over 10⁵ (in Ge). By the later, fuller set of those repeats, about one in nine distances between the minima, and one in seven Huang–Rhys factors, moved by 10% or more. Searching 26 crossings in all coordinates changed their barriers by about 20% of their mean, and lowered 5 by over 0.1 eV. In a small cell, VASP's HSE06 repeated 172 sums of the two relaxation energies to 0.3% of their mean in the wider gaps, and to 0.5% in the narrower. In one more it ended in another electronic state, and was 55% higher. A barrier that rests on an extended curve is rough. Searching 61 defects again, with three times the random moves, found a lower state at 7 of their 183 stable charges (4%).", "definitions": "Q is the mass-weighted distance along the straight line from the higher charge's minimum (x = 0) to the lower's (x = 1). A charge's relaxation energy is its energy at the other's structure above its own minimum. Its phonon energy is from the cell's curvature along Q about that minimum, and its Huang–Rhys factor counts the phonons in its relaxation. A barrier on the curves is the least classical energy at which the two states meet, with the carrier at its band's edge. Tunnelling or a crossing off the line can make a real activation energy far lower, and a repulsive centre's field adds to it. Marcus's is (released − λ)²/4λ, for the mean relaxation energy λ, where the two are within twofold. A capture is inverted if it releases more than the final charge's relaxation energy. Light's energies are vertical ones, between the level and that band's edge. They're given where they lie in the gap and both charges keep the carrier on the defect, and don't show that it glows. A width is at half height, for a Gaussian. It takes one vibration along the line for all those in the cell, and so is narrower than they would give wherever soft and stiff ones both take part. A cross-section is for direct capture by many phonons alone, into one final structure, and is the coefficient over √(3kT/m), with the density-of-states mass. It leaves out capture through excited or hydrogen-like states, other vibrations, Auger capture and light, so a real one can be far larger. The carrier is taken to be in its band, though many oxides trap holes by themselves. A host's atom between the sites, with an empty site beside it, has sometimes just swung aside by about 1 Å, with its bonds whole. A small v is a vacancy.", "notes_with_values_in_HSE06_unless_they_name_another_method": ["Some of these results are doubtful; see the notes after them."], "band_gap_eV": {"HSE06": 5.77, "DD-r²SCAN": 6.95, "HISS": 6.62, "r²SCAN": 4.99}, "level_above_valence_band_eV": {"HSE06": 2.39, "DD-r²SCAN": 2.98, "HISS": 2.86, "r²SCAN": 1.81}, "distance_between_the_minima_u½Å": {"HSE06": 6.79, "DD-r²SCAN": 6.7, "HISS": 6.7, "r²SCAN": 6.63}, "longest_move_of_an_atom_Å": {"HSE06": 0.86, "DD-r²SCAN": 0.84, "HISS": 0.85, "r²SCAN": 0.84}, "part_of_each_relaxation_energy_from_ions_beyond_the_cell_eV": 0.21, "states": [{"charge": -1, "net_spin_μB": 1, "structure_in_HSE06": "One O lies between the sites, with 1 Si at 1.75 Å and 1 N at 2.17 Å.", "relaxation_is_a_rough_one_from_an_extended_curve_in": "r²SCAN", "relaxation_energy_eV": {"HSE06": 1.29, "DD-r²SCAN": 1.33, "HISS": 1.33}, "phonon_energy_meV": {"HSE06": 38, "DD-r²SCAN": 39, "HISS": 39, "r²SCAN": 37}, "Huang_Rhys_factor": {"HSE06": 30.0, "DD-r²SCAN": 31.0, "HISS": 30.0, "r²SCAN": 56.0}}, {"charge": -2, "net_spin_μB": 0, "structure_in_HSE06": "One Si lies between the sites, with 1 O at 1.62 Å and 3 N at 1.73 to 1.75 Å. One O lies between the sites, with 2 Si at 1.62 to 1.87 Å. A 4-fold site of Si is empty, 1.18 Å from the Si and 2.80 Å from the O. Those two atoms are 1.62 Å apart.", "relaxation_energy_eV": {"HSE06": 2.12, "DD-r²SCAN": 2.25, "HISS": 2.29, "r²SCAN": 2.03}, "phonon_energy_meV": {"HSE06": 42, "DD-r²SCAN": 45, "HISS": 44, "r²SCAN": 40}, "Huang_Rhys_factor": {"HSE06": 48.0, "DD-r²SCAN": 47.0, "HISS": 49.0, "r²SCAN": 47.0}}], "electron_capture": {"reaction": "O_i(-1) + e⁻ → O_i(-2)", "centre": "repulsive", "energy_released_eV": {"HSE06": 3.38, "DD-r²SCAN": 3.97, "HISS": 3.77, "r²SCAN": 3.18}, "Marcus's_barrier_eV": {"HSE06": 0.41, "DD-r²SCAN": 0.66, "HISS": 0.53, "r²SCAN": 0.13}, "emitted_light_eV": {"HSE06": 1.25, "DD-r²SCAN": 1.72, "HISS": 1.47, "r²SCAN": 1.15}, "its_width_at_0_K_eV": {"HSE06": 0.48, "DD-r²SCAN": 0.48, "HISS": 0.49, "r²SCAN": 0.48}, "absorbed_light_that_frees_the_carrier_eV": {"HSE06": 4.67, "DD-r²SCAN": 5.3, "HISS": 5.1}, "doubts_on_the_cross_section": "In HSE06 and r²SCAN the curves cross close to the minimum at which the coupling was taken, where a coupling that is linear in the move vanishes, so the cross-section may be off tenfold or more, mostly by being too small.", "direct_multiphonon_cross_section_at_300_K_cm²": {"HSE06": 5e-23, "DD-r²SCAN": "under 1e-24", "HISS": 3.1e-24, "r²SCAN": 1.7e-22}, "in_HSE06": {"coupling_eV_per_u½Å": 0.031, "coupling_taken_at": "O_i(-1)", "Sommerfeld_factor_at_300_K": 0.0019, "coefficient_at_300_K_cm³_per_s": 6.9e-16, "cross_section_cm²": {"150 K": 3.1e-24, "450 K": 3.1e-22}, "its_activation_energy_near_300_K_eV": 0.11}}, "hole_capture": {"reaction": "O_i(-2) + h⁺ → O_i(-1)", "centre": "attractive", "energy_released_eV": {"HSE06": 2.39, "DD-r²SCAN": 2.98, "HISS": 2.86, "r²SCAN": 1.81}, "barrier_rests_on_an_extended_curve_in": "HSE06, DD-r²SCAN, HISS and r²SCAN", "barrier_on_the_curves_eV": {"HSE06": 0.0, "DD-r²SCAN": 0.05, "HISS": 0.01, "r²SCAN": 0.05}, "Marcus's_barrier_eV": {"HSE06": 0.07, "DD-r²SCAN": 0.2, "HISS": 0.15, "r²SCAN": 0.01}, "emitted_light_eV": {"HSE06": 1.1, "DD-r²SCAN": 1.65, "HISS": 1.53}, "absorbed_light_that_frees_the_carrier_eV": {"HSE06": 4.51, "DD-r²SCAN": 5.23, "HISS": 5.15, "r²SCAN": 3.84}, "doubts_on_the_cross_section": "A value over 4.2e-14 cm² passes what s-wave scattering allows at 300 K, so it only shows that the capture is very fast.", "direct_multiphonon_cross_section_at_300_K_cm²": {"HSE06": 1.6e-13, "DD-r²SCAN": 4.5e-14, "HISS": 1.1e-13, "r²SCAN": 3.8e-14}, "its_range_among_the_hybrids_in_decades": 0.6, "in_HSE06": {"coupling_eV_per_u½Å": 0.006, "coupling_taken_at": "O_i(-1)", "Sommerfeld_factor_at_300_K": 41.0, "coefficient_at_300_K_cm³_per_s": 1.8e-06, "cross_section_cm²": {"150 K": 3.5e-13, "450 K": 9.4e-14}, "its_activation_energy_near_300_K_eV": -0.03}}, "agreement_between_methods": {"the_level_lies": {"in the gap's lower half": "HSE06, DD-r²SCAN, HISS and r²SCAN"}, "the_lower_barrier_on_the_curves_is": {"the hole's": "HSE06, DD-r²SCAN, HISS and r²SCAN"}, "the_electron's_capture_is": {"inverted": "HSE06, DD-r²SCAN, HISS and r²SCAN"}, "range_of_λ_among_the_hybrids_as_percent_of_its_mean": 6}, "atoms_in_HSE06": {"orbital_that_takes_the_carrier": "By Löwdin's projections at x = 0.5 and one k-point, which can make like atoms differ, it has 68% on O1 (mostly p), 13% on N2 (mostly p) and 10% on N1 (mostly p), and 1% on the half of the atoms that is furthest from the defect.", "bonds_and_near_distances_that_change_most_Å_from_-1_to_-2": ["Si2–O1 3.058 → 1.871", "Si1–N3 1.922 → 2.979", "O1–N1 2.17 → 2.69", "Si2–N4 1.737 → 2.019", "Si1–O1 1.754 → 1.619", "Si4–N3 1.715 → 1.628", "Si3–N3 1.713 → 1.628"], "columns": "atom | place at x = 0, in Å from the defect's middle | move to x = 1, in Å | moments at x = 0 and 1, in μB | Bader charges likewise", "nearest_atoms": ["O1 | 0.00 0.00 0.00 | -0.82 -0.05 0.00 | 0.72 0.00 | -1.03 -1.67", "Si1 | 1.40 1.06 0.00 | -0.76 -0.39 0.00 | 0.01 0.00 | 3.20 3.21", "N1 | 2.10 -0.58 0.00 | -0.28 -0.01 0.00 | 0.16 0.00 | -2.26 -2.40", "N2 | -1.57 1.95 0.00 | -0.07 0.27 0.00 | 0.06 0.00 | -2.35 -2.38", "Si2 | -2.93 0.86 0.00 | 0.40 -0.16 0.00 | 0.01 0.00 | 3.19 3.19", "N3 | 3.15 1.85 0.00 | 0.18 0.08 0.00 | 0.00 0.00 | -2.34 -2.31", "Si3 | 4.55 0.85 0.00 | 0.05 0.05 0.00 | 0.00 0.00 | 3.17 3.17", "N4 | -4.33 1.89 0.00 | 0.12 -0.07 0.00 | 0.00 0.00 | -2.39 -2.33", "N5 | 3.27 1.90 -2.94 | -0.03 0.00 0.03 | 0.00 0.00 | -2.39 -2.39", "N6 | 3.27 1.90 2.94 | -0.03 0.00 -0.03 | 0.00 0.00 | -2.39 -2.39", "Si4 | 3.42 3.54 0.00 | 0.05 0.01 0.00 | 0.00 0.00 | 3.18 3.18"]}, "curves_in_HSE06": {"columns": "x | Q in u½Å | the cell's energy in eV above its own minimum, of O_i(-1) | of O_i(-2). Brackets mark a point that the curve leaves out, as one charge's electrons are changing their state there or before it, and a dash one that wasn't obtained.", "points": ["-0.42 | -2.82 | 2.674 | 5.980", "-0.33 | -2.27 | 1.461 | 4.506", "-0.24 | -1.64 | 0.643 | 3.387", "-0.16 | -1.09 | 0.246 | 2.719", "0.00 | 0.00 | 0.000 | 1.918", "0.12 | 0.85 | 0.093 | 1.561", "0.25 | 1.70 | 0.310 | 1.302", "0.38 | 2.54 | 0.585 | 1.073", "0.50 | 3.39 | 0.881 | 0.836", "0.62 | 4.24 | 1.173 | 0.581", "0.75 | 5.09 | (1.381) | 0.322", "0.88 | 5.94 | (1.169) | 0.101", "1.00 | 6.79 | (1.083) | 0.000", "1.16 | 7.85 | (1.403) | 0.276", "1.22 | 8.29 | (1.789) | 0.637", "1.31 | 8.86 | (2.647) | 1.460", "1.38 | 9.36 | (3.895) | 2.675"]}, "host_crystal": {"primitive_cell_Å": ["0.0000 0.0000 -2.9061", "3.8027 -6.5865 0.0000", "-7.6055 0.0000 0.0000"], "supercell_matrix": [[0, 2, 1], [0, 1, -1], [-4, -1, 0]], "nearest_image_Å": 13.2, "means_over_directions_in_r²SCAN": {"optical_permittivity": 4.02, "static_permittivity": 7.75, "mean_longitudinal_optical_phonon_meV": 130}, "masses_of_one_band_and_valley_in_HSE06": {"electron": {"density_of_states": 0.71, "harmonic_mean": 0.47}, "hole": {"density_of_states": 1.0, "harmonic_mean": 0.96}}}, "notes_on_the_results": {"notes_with_values_in_HSE06_unless_they_name_another_method": ["O_i(-1) is never the lowest charge (a negative U), by at least 0.07 eV: 0 and -2 are equal at 2.46 eV from the valence band's edge.", "When the lowest O_i(-2) was given a hole, it relaxed to a state 0.41 eV above the lowest O_i(-1).", "In HSE06, DD-r²SCAN, HISS and r²SCAN the carrier changes its orbital on the defect between the minima. The curves keep to one orbital, so barriers beyond that change are less sure.", "In HSE06, DD-r²SCAN, HISS and r²SCAN an atom moves by over 0.6 Å, so one straight vibration describes the change only roughly."]}, "run_times": ["HSE06 relaxation and search for lower electronic states in our DFT code, 2 runs (169 atoms): 149 to 279 s each on 32 vCPUs (AMD EPYC).", "HSE06 relaxation and search for lower electronic states in our DFT code, 2 runs (169 atoms): 28 to 38 s each on one H100.", "HSE06 in our DFT code: both charges' relaxations, the points of both curves, and the searches for lower electronic states (169 atoms): 168 s on one H100.", "HSE06 relaxation of the perfect supercell, and band edges in the primitive cell, in our DFT code (168 atoms): 12 s on one H200.", "HSE06 electron–phonon couplings with the band edges in our DFT code (169 atoms): 112 s on one H100.", "DD-r²SCAN in our DFT code: both charges' relaxations, the points of both curves, and the searches for lower electronic states (169 atoms): 217 s on one H100.", "DD-r²SCAN relaxation of the perfect supercell, and band edges in the primitive cell, in our DFT code (168 atoms): 16 s on one H200.", "HISS in our DFT code: both charges' relaxations, the points of both curves, and the searches for lower electronic states (169 atoms): 220 s on one H100.", "HISS relaxation of the perfect supercell, and band edges in the primitive cell, in our DFT code (168 atoms): 27 s on one H200.", "r²SCAN in our DFT code: both charges' relaxations, the points of both curves, and the searches for lower electronic states (169 atoms): 787 s on 32 vCPUs (AMD EPYC 9755).", "r²SCAN relaxation of the perfect supercell, and band edges in the primitive cell, in our DFT code (168 atoms): 9 s on 32 vCPUs (AMD EPYC)."]}